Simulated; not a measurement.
{"fragment": "CH2C(CH)C(CH2)O", "formula": "C5H5O", "face": "Ru(10-11)", "about": "Part of a network of reactions for the thermal atomic layer deposition of Ru on itself. The slab was cut from the crystal at rev-vdW-DF2's lattice (a = 2.711, c = 4.276 Å), and is 6.5 Å thick, with its lowest 50% of atoms held. In rev-vdW-DF2 its surface energy is 10% above that of the lowest face that was tried, (0001). In rev-vdW-DF2's tests of this slab with Cl, CO and an adatom, a finer k-mesh than the energies' moved an energy of adsorption by up to 0.02 eV (1.0%), a wider cell (where the site was the same) by 0.008 eV (0.4%), and more held layers by 0.09 eV (4.8%), where the percentages are of those energies' mean size.", "method": "Plane-wave PAW DFT. rev-vdW-DF2 made the structures and vibrations, from starts that learned potentials proposed, and r²SCAN+rVV10, optB88-vdW and RPBE are single points on those structures. optB88-vdW is close kin to rev-vdW-DF2, so their agreement shows little, and RPBE has no dispersion, so it binds large fragments too weakly. A star marks what is adsorbed. Each fragment is alone in its cell on a clean face, where a film that grows is crowded and rough. Energies are electronic, with no zero-point energy unless they say so. The slab is Ru56, with its lowest 28 atoms held, in a cell of 0.93 nm² by 22.5 Å, with a dipole correction. Its k-mesh is 2×2 shifted for structures and 3×3 for energies, which are extrapolated from a Gaussian smearing of 0.2 eV. Each energy had a search for lower electronic states. rev-vdW-DF2's also tested for a magnet, and the other methods have spin only where it found one. Free molecules and solids were relaxed in rev-vdW-DF2 too, in cells and meshes of their own, and each method has one cutoff for them and the slab. Atoms count as bonded within 1.22 times the sum of their covalent radii plus 0.1 Å, and hollows of different stacking aren't told apart. Wavenumbers are with the slab held still, so by the reduced mass the stretch of a bond to one of its atoms is too low, by up to about half where that atom is much the lighter.", "search": "The learned potential PET-MAD relaxed 112 starts, which were made by docking it at random sites. It then tried 96 changes to the lowest. Another learned potential relaxed 144 more starts. DFT relaxed 5 of the proposed structures.", "known_errors": ["Against 9 binding energies of H, O and small molecules on Ru, Rh and Ir, derived from measurements, the mean absolute error was 0.33 eV (29% of the mean size) in rev-vdW-DF2, 0.49 (43%) in r²SCAN+rVV10, 0.33 (29%) in optB88-vdW and 0.29 (25%) in RPBE. In rev-vdW-DF2, all of them were too strong. RPBE's error is mostly that of NH₃ and two alkanes, which it binds too weakly or not at all. In rev-vdW-DF2, 7 differences between them of over 0.2 eV (0.61 on average) were 25% off, and 100% had the right sign. So rev-vdW-DF2 missed our pass mark (0.2 eV and 25%, with differences under 50% off and 85% right in sign). Trends between faces are barely tested. No measured case had a halogen, a precursor or a large ligand, or was on Mo or a compound.", "A random 75 early fragments were searched again, about three times as hard and from another seed. In rev-vdW-DF2 that found a state over 0.1 eV lower (3% of a mean formation energy) in 6 of them, by at most 0.8 eV. The larger ones among them had had about 50 to 65 starts on PET-MAD, where later ones have 112."], "first_starts_that_became_something_else_on_PET-MAD": {"CH2C(CH)CH2CO*": 2, "cyclo[C(CH2)C(O)CH2CH]*": 1, "CH2CCHC(CH2)O*": 1, "[CH2][C]1[CH]2[CH2][C]12[O]*": 1, "others": 1}, "formation_energy_eV": {"reaction": "5 CH4(g) + H2O(g) → CH2C(CH)C(CH2)O* + 8.5 H2(g)", "rev-vdW-DF2": 3.71, "r²SCAN+rVV10": 4.05, "optB88-vdW": 3.82, "RPBE": 6.12, "range": "2.41 eV, 54% of their mean size (0.34 eV without RPBE)", "signs": "agree"}, "in_rev-vdW-DF2": {"bonded": "C to 3 Ru; C to 1 Ru (×3); O to 2 Ru", "bonds_to_the_slab_Å": {"C1–Ru(s)": [2.03, 2.25, 2.28], "C3–Ru(s)": [2.08], "C4–Ru(s)": [2.24], "C8–Ru(s)": [2.2], "O11–Ru(s)": [2.09, 2.17]}, "own_bonds_Å": {"C1–C3": 1.49, "C3–C4": 1.43, "C3–C7": 1.46, "C7–C8": 1.44, "C7–O11": 1.36}, "bader_charge_e": -1.06, "bader_charges_e": {"C1": -0.38, "C3": -0.09, "C4": -0.14, "C7": 0.51, "C8": -0.15, "O11": -1.02}, "work_function_eV": {"clean": 5.2, "with_it": 4.5}, "d_band_centre_of_the_bonded_atoms_when_clean_eV": -1.38, "largest_move_of_a_slab_atom_Å": 0.2, "wavenumbers_cm-1": "100 171 236 283 306 319 370 396 476 503 540 563 597 666 675 725 739 879 899 926 952 1017 1128 1194 1264 1339 1403 1433 2868 2925 3027 3059 3115", "poses_and_their_eV_above_it_on_the_structures_mesh": [["C to 3 Ru; C to 1 Ru (×3); O to 2 Ru", 0.0], ["C to 2 Ru (×2); C to 1 Ru (×3); O to 1 Ru", 0.05], ["C to 2 Ru; C to 1 Ru (×4); O to 1 Ru", 0.05], ["C to 3 Ru; C to 1 Ru (×4); O to 2 Ru", 0.06], ["C to 2 Ru; C to 1 Ru (×3); O to 1 Ru", 0.09]], "structure_Å": "C1 0.00 0.00 1.53; H2 -0.94 0.02 2.12; C3 1.09 -0.87 2.04; C4 0.80 -2.26 2.26; H5 1.60 -2.93 2.58; H6 -0.19 -2.52 2.62; C7 2.43 -0.37 1.80; C8 3.67 -1.09 1.93; H9 4.52 -0.45 2.24; H10 3.64 -2.04 2.47; O11 2.47 0.95 1.50; Ru(s) -1.37 -0.14 -0.25; Ru(s) 0.81 -1.60 0.12; Ru(s) 0.79 1.31 0.18; Ru(s) 3.51 -1.46 -0.23; Ru(s) 3.48 1.25 -0.30"}, "run_times": ["a search for a fragment's poses with the learned potential PET-MAD (67 atoms): 376 s on 16 vCPUs (Intel Xeon).", "relaxations with a learned potential, and not DFT (67 atoms): 24 s on one shared H100.", "rev-vdW-DF2 relaxation of a slab, 6 runs (56 to 67 atoms): 27 to 120 s each on 16 vCPUs (AMD EPYC, Intel Xeon).", "rev-vdW-DF2 single point on a slab, with a search for lower electronic states, 4 runs (56 to 67 atoms): 19 to 408 s each on 16 vCPUs (AMD EPYC).", "r²SCAN+rVV10 single point on a slab, with a search for lower electronic states, 2 runs (56 to 67 atoms): 134 to 294 s each on 16 vCPUs (AMD EPYC).", "optB88-vdW single point on a slab, with a search for lower electronic states, 2 runs (56 to 67 atoms): 41 to 45 s each on 16 vCPUs (AMD EPYC).", "RPBE single point on a slab, with a search for lower electronic states, 2 runs (56 to 67 atoms): 53 to 65 s each on 16 vCPUs (Intel Xeon).", "rev-vdW-DF2 force constants of an adsorbate by finite differences in the DFT code, 2 runs (67 atoms): 353 to 433 s each on 16 vCPUs (AMD EPYC)."]}